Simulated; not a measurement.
{"formula": "Y5Rh19P12", "space_group": "P-62m", "property": "relaxed structure and formation energy", "method": {"name": "r²SCAN", "program": "dft", "known_error": "On compounds other than oxides and halides in our tests, it missed measured formation enthalpies by 0.06 eV per atom and volumes by 1.6% on average. Its competing phases and elements may have used any of our builds. Put on one zero, their energies agreed within 0.13 meV per atom in nine of ten, but about one magnetic run in fifty ended in another state."}, "notes": ["A learned potential took the relaxation's first steps, and DFT finished it. No distortion of lower symmetry was looked for, except any that an order of spins or orbitals brings, so the crystal may be unstable against one.", "The hull is built from a list of measured and predicted phases of these elements, in the same method. Most of those were relaxed by a learned potential and then loosely by DFT, which in a few left the potential's cell as it was.", "In our tests the cohesive energies of 22 transition metals missed by 0.4 eV per atom on average, and a compound carries its elements' errors in proportion.", "The states at the Fermi level are averaged over about 0.1 eV.", "A label such as Y1 counts that element's sites, in the structure's order.", "The formation energy is relative to hcp Y (ferromagnetic in r²SCAN, unlike the real metal; the moments lower that metal by about 40 meV per Y atom), fcc Rh and black P (measured enthalpies usually start from red P or else from white P, which lies higher).", "Our list of phases has no other structure of this formula, so none was compared."], "structure": {"cell": {"a": 12.61, "c": 3.898}, "sites": [["Y", "2c", "1/3", "2/3", 0], ["Y", "3g", 0.1864, 0, 0.5], ["Rh", "1a", 0, 0, 0], ["Rh", "3f", 0.544, 0, 0], ["Rh", "3g", 0.7168, 0, 0.5], ["Rh", "6j", 0.1802, 0.8045, 0], ["Rh", "6k", 0.132, 0.4901, 0.5], ["P", "3f", 0.3636, 0, 0], ["P", "3f", 0.8204, 0, 0], ["P", "6k", 0.1673, 0.6852, 0.5]], "relaxed_in": "r²SCAN", "before_relaxation": {"source": "a guess, made by putting other elements into another crystal's structure, and relaxing or resizing it with learned potentials", "space_group": "P-62m", "cell": {"a": 12.62, "c": 3.904}, "sites": [["Y", "2c", "1/3", "2/3", 0], ["Y", "3g", 0.1843, 0, 0.5], ["Rh", "1a", 0, 0, 0], ["Rh", "3f", 0.5411, 0, 0], ["Rh", "3g", 0.7122, 0, 0.5], ["Rh", "6j", 0.1793, 0.8042, 0], ["Rh", "6k", 0.1311, 0.4867, 0.5], ["P", "3f", 0.3607, 0, 0], ["P", "3f", 0.8189, 0, 0], ["P", "6k", 0.1668, 0.6822, 0.5]]}}, "values": {"formation_energy_eV_per_atom": -1.117, "energy_above_hull_meV_per_atom": 7, "cohesive_energy_eV_per_atom": 5.69, "band_gap_eV": 0.0, "states_at_fermi_level_per_eV_per_atom": 0.74, "unenhanced_sommerfeld_coefficient_mJ_per_K2_per_mol_of_atoms": 1.74, "density_g_per_cm3": 8.57, "volume_Å3_per_atom": 14.91, "magnetic_order": "none", "dimensions_of_bonding": 3, "is_polar": false, "nearest_neighbours_Å": {"Rh–P": 2.26, "Y–P": 2.95}, "neighbours": {"Y1": "6 P at 2.95 Å and 9 Rh (6 at 3.09 and 3 at 3.18 Å) [YP₆ trigonal prism]", "Y2": "6 P (2 at 2.96 and 4 at 3.02 Å) and 10 Rh at 3.05 to 3.33 Å [YP₆ trigonal prism; 2 more P at 3.85 Å]", "Rh1": "3 P at 2.26 Å and 6 Y at 3.05 Å [RhP₃ trigonal plane]", "Rh2": "5 P (1 at 2.28 and 4 at 2.77 Å) and 8 Rh (4 at 2.86, 2 at 2.91 and 2 at 2.92 Å)", "Rh3": "4 P (2 at 2.33 and 2 at 2.35 Å), 6 Rh (4 at 2.77 and 2 at 2.92 Å) and 2 Y at 3.14 Å [RhP₄ tetrahedron, angles 103 to 112°]", "Rh4": "4 P (1 at 2.38, 1 at 2.39 and 2 at 2.42 Å), 5 Rh (4 at 2.77 and 1 at 2.91 Å) and 3 Y (2 at 3.11 and 1 at 3.18 Å) [RhP₄ tetrahedron, angles 106 to 113°]", "Rh5": "4 P (1 at 2.27, 1 at 2.36 and 2 at 2.54 Å), 5 Rh (2 at 2.77, 2 at 2.86 and 1 at 2.88 Å) and 3 Y (2 at 3.09 and 1 at 3.33 Å) [RhP₄ tetrahedron, uneven bonds, angles 100 to 113°]", "P1": "7 Rh (1 at 2.28, 2 at 2.39 and 4 at 2.54 Å) and 2 Y at 2.96 Å", "P2": "5 Rh (1 at 2.26, 2 at 2.35 and 2 at 2.38 Å) and 4 Y at 3.02 Å", "P3": "7 Rh (5 at 2.27 to 2.42 and 2 at 2.77 Å) and 2 Y at 2.95 Å"}, "shortest_distances_of_other_pairs_Å": {"Y–Y": 3.9}, "lowest_mixture_of_other_formulas": [{"formula": "Y6Rh20P13", "space_group": "P-3", "share_of_atoms": 0.903, "formation_energy_eV_per_atom": -1.153, "structure_is_by_analogy": true}, {"formula": "Rh2P", "space_group": "Fm-3m", "share_of_atoms": 0.097, "formation_energy_eV_per_atom": -0.844, "structure_is_from": "the Materials Project"}], "energy_above_that_mixture_meV_per_atom": 7}, "notes_on_the_results": {"notes": ["Through its 6 P, Y1 shares faces with 2 Y, edges with 12 Rh, and corners with 18 Rh. Through its 6 P, Y2 shares faces with 2 Y, edges with 2 Y and 10 Rh, and corners with 4 Y (Y–P–Y 138°) and 14 Rh. Through its 3 to 5 P, each Rh shares edges with 2 to 6 Y and 0 to 10 Rh, and corners with 0 to 8 Y and 8 to 14 Rh (Rh–P–Rh 100 to 145°).", "The relaxed crystal is itself among the listed phases, one built by analogy with a form of Ho₅Ni₁₉P₁₂.", "No lower state came from starting with parallel or opposed spins."]}, "run_times": {"relaxation_and_ground_state": ["The learned potential PET-MAD, first guess at the structure, which DFT may not use (36 atoms): 21 s on 4 vCPUs (AMD EPYC).", "r²SCAN single point, 2 runs (36 atoms): 36 s (81 k-points, light settings) and 83 s (24 k-points, spin-polarised) on 4 vCPUs (Intel Xeon).", "r²SCAN single point, 8 runs: from 27 s (36 atoms, 90 k-points, light settings) to 4.0 min (72 atoms, 45 k-points, spin-polarised, light settings) on 16 vCPUs (Intel Xeon), summing to 12 min.", "r²SCAN relaxation (36 atoms, 90 k-points, 5 steps): 60 s on 16 vCPUs (Intel Xeon).", "r²SCAN single point with band energies (36 atoms, 160 k-points, bands at 76 k-points): 2.2 min on 16 vCPUs (Intel Xeon).", "Together these used 4.1 vCPU-hours."]}}